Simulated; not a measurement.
{"formula": "PbBiS2Br", "space_group": "P2_1/m", "property": "band gap", "method": {"name": "HSE06, without phonons or spin–orbit coupling, but for the values that name the coupling", "program": "dft", "known_error": "In our tests on ten halides of Tl or Pb, HSE06 without spin–orbit coupling missed the measured gap by 0.3 eV on average, either way."}, "notes": ["The change that spin–orbit coupling makes to the gap is from HSE06 made self-consistent with it.", "In our tests on five halides of Tl or Pb, HSE06's gap with the coupling was 0.4 to 1.0 eV narrower than the measured one.", "Coordinates of k are in the reciprocal axes of the conventional cell."], "structure": {"cell": {"a": 6.856, "b": 5.34, "c": 8.608, "beta": 107.45}, "sites": [["Pb", "2e", 0.2114, 0.25, 0.4373], ["Bi", "2e", 0.1913, 0.25, 0.9213], ["S", "2e", 0.9359, 0.25, 0.092], ["S", "2e", 0.9346, 0.25, 0.6357], ["Br", "2e", 0.5545, 0.25, 0.2682]], "relaxed_in": "r²SCAN+rVV10", "starting_structure": "a calculated one from the Alexandria database"}, "values": {"band_gap_eV": 1.88, "gap_type": "indirect", "valence_top_at": "zone-boundary point k = (0, 0, 0.5)", "conduction_bottom_at": "zone-boundary point k = (0.5, 0, 0)", "least_direct_gap_eV": 1.94, "least_direct_gap_at": "zone-boundary point k = (0.5, 0, 0)", "band_gap_with_spin_orbit_eV": 1.67, "least_direct_gap_with_spin_orbit_eV": 1.71}, "ground_state": {"method": "r²SCAN+rVV10", "program": "dft", "energy_above_hull_meV_per_atom": 75, "band_gap_eV": 1.43, "band_gap_with_spin_orbit_eV": 1.24, "magnetic_order": "none"}, "run_times": {"this_property": ["HSE06 single point with band energies, 2 runs (10 atoms): 10 s (12 k-points, bands at 2 k-points) and 13 s (54 k-points, bands at 7 k-points) on 16 vCPUs.", "HSE06+SOC single point with band energies (10 atoms, 12 k-points, bands at 2 k-points): 29 s on 16 vCPUs (AMD EPYC).", "Together these used 14 vCPU-minutes."]}}